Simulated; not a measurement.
{"material": "amorphous SiO₂/largely crystalline HfO₂ with an oxide layer of 75% Ge and 25% Gd", "family": "dipole layers between amorphous silica and largely crystalline hafnia", "design": {"dopant": "Gd", "codopant": "Ge", "share": 75}, "added_cations_1e14_per_cm2": {"Gd": 1.81, "Ge": 5.44}, "method": "Learned potentials made this structure. NEP89 quenched the two films, and PET-MAD relaxed them, and then, with every mass set to 25 u, melted the middle of the stack at 5000 K, held it at 3200 K for 4.5 ps, cooled it to 1400 K in 9 ps and then to 100 K, and relaxed it. r²SCAN in VASP at 420 eV (PAW, Γ point, dipole correction) then relaxed it for up to 12 steps, towards 0.12 eV/Å. Atoms tagged 0 stayed where the potentials put them, and those tagged 2 moved as one body. A threshold shift is the vacuum step of a blank, which is the same stack with a layer of HfO₂, less this stack's. The learned potential is poor for open 4f shells, so it melted Y in place of Gd, and only the DFT relaxation tells the two apart. There Gd is trivalent, with its 4f electrons held in the core, so their levels are left out of the gap. Our DFT code has no PAW file of Eu, Gd or Yb with 4f in the core, so VASP calculated these cells. The undoped ones are our DFT code's.", "check_against_measurements": "This method missed its check: for six elements, differences between mean shifts were 0.32 V off, where 0.25 was allowed and predicting no change gives 0.44. That supports a large change's direction, and not its size. The other quantities are unchecked. Measured with Gd alone, in other stacks: about −0.35 V from a cap of unknown dose, though +0.11 V without the gate's silicon overlayer (Caraveo-Frescas et al., Applied Physics Letters, 2012). No measured shift was compared for Ge.", "limits": "There is no silicon channel, gate metal or fixed charge, and the layer was put at the interface by hand. The potentials have no explicit long-range electrostatics. PET-MAD's energies favour large dipoles more than r²SCAN's do, so it probably exaggerates differences between layers. The slab's free faces can set its gap. The melt's height is fixed by an assumed volume for each oxide, which the added thickness mostly repeats.", "note": "This is one small glass. Its step scatters from glass to glass by 0.6 to 1.2 V, depending on the layer, so only the mean of many is a prediction. A state's shares are of its weight inside VASP's PAW spheres, and another division would give other shares.", "zero_of_the_shifts": "The blank only adds HfO₂ to HfO₂, which should shift nothing, yet its vacuum step lies 0.26 ± 0.05 V from that of the stack with no layer, for an unknown cause. So the zero of these shifts is unsure by about that much, and those from the blank were mostly more negative than the measured ones. This layer's mean shift is negative from the blank and positive from the stack with no layer, so the calculation doesn't show which way it moves a threshold.", "threshold_shift_of_all_cells_V": {"mean": -0.176, "standard_error": 0.08, "cells": 125, "mean_from_the_stack_with_no_layer": 0.092}, "r2SCAN": {"vacuum_step_hafnia_less_silica_eV": -2.501, "slab_gap_eV": 3.78, "highest_filled_state_shares": {"O": 0.95, "Si": 0.01, "Hf": 0.0, "Ge": 0.04, "Gd": 0.0}, "lowest_empty_state_shares": {"O": 0.14, "Si": 0.0, "Hf": 0.85, "Ge": 0.0, "Gd": 0.0}, "threshold_shift_V": 0.498, "largest_force_left_eV_per_angstrom": 0.18, "dopants": {"Gd": {"effective_coordination_number": 4.99, "oxygen_bond_angstrom": 2.287, "share_of_its_oxygens_on_Si": 0.45, "share_of_its_oxygens_on_Hf": 0.55}, "Ge": {"effective_coordination_number": 4.07, "oxygen_bond_angstrom": 1.766, "share_of_its_oxygens_on_Si": 0.4, "share_of_its_oxygens_on_Hf": 0.35}}, "Si_O_Si_bridges": 42, "oxygens_on_one_Si": 12, "O_O_bonds": 0}, "structure_from_the_learned_potentials": {"cell_angstrom": [10.5, 10.5, 30.0], "elements": "O O Si O Si Si Si O O O O Si O O O O O O O Si O Si O Si O Si Si O O Si O Si O O O O O Si O O Si O Si Si O O Si O O O O Si Si O O O Si O Si O O O O O O O O Si O Si Si O Hf O O Hf O Hf O O Hf O Hf O O O O O Hf Hf O O Hf O O O O Hf O O Hf O O O O O O O Hf Hf O O O O Hf O Hf O Hf Hf O O Hf Hf Hf O O Hf O O Hf O Hf O O O O Hf O Hf O O O O Ge Ge O Gd O O O Gd O O Ge O O O O O O O Ge O O Ge Ge", "tags": "01110001101101101001010101101101101111000100010111111011000110001001110122111111122221211221121121211211112212212122222112221121222221112211212111111111111111111111111", "positions_angstrom": [[1.367, 3.552, 9.239], [1.361, 5.24, 11.358], [6.944, 4.817, 9.737], [4.47, 1.42, 11.859], [2.68, 0.043, 7.444], [1.785, 3.06, 7.743], [7.221, 2.867, 6.128], [4.963, 6.658, 12.796], [5.768, 0.834, 16.9], [1.906, 1.447, 7.676], [6.883, 0.579, 11.558], [4.341, 8.046, 12.29], [5.672, 4.278, 8.831], [1.378, 9.248, 14.928], [4.807, 4.127, 11.882], [3.459, 10.0, 8.79], [3.933, 2.984, 13.971], [0.466, 3.497, 6.818], [2.461, 7.602, 8.77], [4.174, 3.747, 15.389], [6.526, 1.433, 5.727], [1.65, 8.558, 13.454], [8.234, 2.994, 7.48], [7.956, 0.0, 10.491], [9.153, 5.465, 6.75], [5.81, 5.343, 12.305], [8.834, 2.634, 11.085], [6.089, 9.77, 6.961], [8.824, 1.313, 10.137], [5.52, 0.3, 12.364], [8.081, 5.749, 9.069], [10.444, 8.897, 11.023], [10.343, 3.141, 11.16], [5.876, 3.805, 6.341], [7.36, 1.83, 14.968], [10.319, 7.294, 11.09], [6.382, 5.82, 10.87], [1.298, 3.708, 10.843], [10.291, 7.312, 8.063], [7.688, 7.738, 7.538], [4.943, 3.433, 7.652], [8.959, 9.478, 11.237], [8.811, 6.591, 7.871], [9.366, 3.856, 6.598], [3.839, 0.305, 6.296], [3.606, 8.036, 10.858], [5.399, 0.698, 6.693], [2.46, 2.928, 11.644], [9.595, 5.36, 12.709], [6.925, 4.8, 13.34], [3.259, 8.56, 13.378], [0.346, 6.206, 12.161], [8.757, 2.293, 14.214], [5.242, 8.067, 8.751], [7.715, 3.606, 10.47], [0.98, 4.763, 17.404], [3.756, 8.474, 9.322], [8.5, 3.417, 5.208], [6.584, 8.789, 8.128], [3.01, 3.015, 16.28], [1.141, 7.028, 13.323], [1.533, 9.385, 7.148], [3.312, 3.668, 7.441], [7.314, 9.8, 9.177], [8.509, 2.341, 12.644], [0.505, 9.265, 9.54], [5.182, 1.82, 7.883], [2.295, 9.137, 16.359], [9.903, 1.328, 14.746], [3.913, 2.874, 12.361], [1.046, 8.33, 8.326], [0.906, 9.393, 12.263], [8.176, 9.634, 23.257], [4.678, 0.569, 24.784], [6.412, 4.355, 19.233], [1.407, 0.102, 19.125], [1.28, 9.43, 21.013], [4.535, 5.241, 19.329], [8.086, 9.376, 21.117], [5.077, 6.697, 20.572], [9.726, 2.674, 20.711], [9.923, 5.502, 22.976], [1.171, 4.382, 23.261], [2.926, 0.246, 22.973], [2.924, 5.493, 22.966], [7.573, 9.674, 15.135], [9.926, 0.251, 22.965], [3.482, 10.158, 16.701], [8.257, 5.244, 19.414], [6.426, 6.969, 24.358], [1.174, 0.568, 24.786], [9.875, 6.069, 15.272], [4.629, 0.012, 18.406], [1.171, 3.01, 24.735], [5.564, 3.575, 16.144], [1.361, 4.187, 21.134], [4.67, 3.011, 24.739], [1.141, 5.448, 19.386], [2.923, 2.967, 22.779], [4.632, 9.263, 21.169], [6.584, 2.804, 20.641], [8.173, 5.821, 24.792], [2.895, 6.46, 19.359], [0.944, 1.616, 20.573], [0.901, 6.98, 20.743], [3.244, 1.197, 19.417], [9.924, 8.224, 22.778], [6.424, 8.222, 22.775], [6.352, 8.242, 20.668], [9.925, 6.972, 24.364], [4.675, 5.82, 24.78], [4.599, 3.727, 20.99], [9.926, 2.975, 22.778], [8.134, 4.171, 21.212], [2.926, 6.966, 24.354], [2.925, 8.219, 22.77], [9.926, 1.718, 24.359], [6.426, 0.25, 22.968], [6.426, 1.716, 24.363], [2.736, 2.7, 20.699], [8.178, 1.448, 21.153], [8.176, 0.568, 24.785], [1.175, 9.633, 23.257], [2.925, 1.716, 24.363], [9.855, 8.287, 20.559], [5.926, 1.282, 19.56], [8.174, 8.263, 24.731], [2.902, 8.044, 20.649], [4.674, 8.261, 24.728], [8.177, 3.01, 24.733], [4.674, 4.378, 23.26], [6.426, 5.497, 22.969], [8.175, 4.385, 23.263], [3.034, 9.228, 19.067], [6.347, 9.356, 18.958], [5.529, 7.931, 15.769], [1.177, 8.262, 24.73], [4.676, 9.632, 23.257], [8.389, 0.723, 17.405], [7.9, 0.367, 19.29], [1.177, 5.82, 24.787], [8.114, 7.017, 20.295], [6.42, 2.971, 22.782], [8.208, 5.166, 17.38], [1.79, 3.232, 17.446], [4.303, 6.703, 16.179], [5.318, 0.372, 13.976], [9.738, 10.226, 16.136], [8.208, 2.564, 19.102], [5.411, 9.218, 12.067], [9.978, 4.276, 19.518], [7.424, 3.01, 16.928], [9.847, 9.926, 19.339], [0.981, 1.748, 17.841], [7.254, 7.971, 15.496], [7.712, 7.023, 14.155], [4.98, 6.031, 17.62], [10.099, 6.716, 18.53], [8.519, 7.935, 16.76], [1.025, 9.484, 17.35], [2.816, 7.596, 16.392], [2.788, 3.869, 18.982], [6.349, 0.452, 15.33], [3.897, 5.36, 15.146], [8.776, 3.78, 14.936], [9.452, 6.361, 16.896], [8.521, 5.399, 14.087]]}, "structure_after_r2SCAN": {"cell_angstrom": [10.5, 10.5, 30.0], "elements": "O O Si O Si Si Si O O O O Si O O O O O O O Si O Si O Si O Si Si O O Si O Si O O O O O Si O O Si O Si Si O O Si O O O O Si Si O O O Si O Si O O O O O O O O Si O Si Si O Hf O O Hf O Hf O O Hf O Hf O O O O O Hf Hf O O Hf O O O O Hf O O Hf O O O O O O O Hf Hf O O O O Hf O Hf O Hf Hf O O Hf Hf Hf O O Hf O O Hf O Hf O O O O Hf O Hf O O O O Ge Ge O Gd O O O Gd O O Ge O O O O O O O Ge O O Ge Ge", "tags": "01110001101101101001010101101101101111000100010111111011000110001001110122111111122221211221121121211211112212212122222112221121222221112211212111111111111111111111111", "positions_angstrom": [[1.367, 3.552, 9.239], [1.232, 5.166, 11.416], [6.93, 4.826, 9.739], [4.348, 1.277, 11.832], [2.68, 0.043, 7.444], [1.785, 3.06, 7.743], [7.221, 2.867, 6.128], [4.724, 6.496, 12.756], [5.412, 0.77, 16.962], [1.906, 1.447, 7.676], [6.763, 0.412, 11.634], [4.203, 7.951, 12.353], [5.672, 4.278, 8.831], [1.148, 9.211, 14.917], [4.746, 3.961, 11.862], [3.459, 10.0, 8.79], [3.683, 2.88, 13.925], [0.466, 3.497, 6.818], [2.461, 7.602, 8.77], [3.772, 3.646, 15.345], [6.526, 1.433, 5.727], [1.466, 8.486, 13.472], [8.234, 2.994, 7.48], [7.87, -0.058, 10.548], [9.153, 5.465, 6.75], [5.658, 5.242, 12.28], [8.737, 2.609, 11.136], [6.089, 9.77, 6.961], [8.691, 1.28, 10.217], [5.384, 0.185, 12.435], [8.081, 5.749, 9.069], [10.391, 8.85, 10.992], [10.262, 3.065, 11.169], [5.876, 3.805, 6.341], [7.097, 1.78, 15.016], [10.256, 7.239, 11.046], [6.306, 5.772, 10.893], [1.205, 3.652, 10.839], [10.291, 7.312, 8.063], [7.688, 7.738, 7.538], [4.943, 3.433, 7.652], [8.907, 9.417, 11.234], [8.811, 6.591, 7.871], [9.366, 3.856, 6.598], [3.839, 0.305, 6.296], [3.6, 8.13, 10.874], [5.399, 0.698, 6.693], [2.36, 2.831, 11.591], [9.408, 5.326, 12.708], [6.732, 4.77, 13.39], [3.072, 8.402, 13.42], [0.183, 6.146, 12.161], [8.502, 2.288, 14.27], [5.242, 8.067, 8.751], [7.68, 3.619, 10.49], [0.529, 4.671, 17.474], [3.756, 8.474, 9.322], [8.5, 3.417, 5.208], [6.584, 8.789, 8.128], [2.529, 2.965, 16.177], [0.888, 6.981, 13.37], [1.533, 9.385, 7.148], [3.312, 3.668, 7.441], [7.314, 9.8, 9.177], [8.344, 2.342, 12.687], [0.505, 9.265, 9.54], [5.182, 1.82, 7.883], [1.959, 9.05, 16.374], [9.641, 1.316, 14.816], [3.79, 2.74, 12.318], [1.046, 8.33, 8.326], [0.831, 9.338, 12.243], [7.719, 9.494, 23.269], [4.221, 0.429, 24.796], [5.997, 4.142, 19.186], [0.994, 0.025, 19.115], [0.832, 9.353, 21.037], [4.156, 5.094, 19.321], [7.669, 9.282, 21.131], [5.002, 6.45, 20.456], [9.3, 2.61, 20.72], [9.467, 5.362, 22.987], [0.715, 4.243, 23.273], [2.469, 0.106, 22.984], [2.468, 5.353, 22.978], [7.216, 9.608, 15.162], [9.469, 0.111, 22.976], [3.153, 10.056, 16.745], [7.755, 5.164, 19.473], [5.969, 6.829, 24.369], [0.717, 0.428, 24.797], [9.575, 6.042, 15.356], [4.246, -0.079, 18.438], [0.714, 2.87, 24.747], [5.119, 3.48, 16.178], [0.904, 4.064, 21.152], [4.214, 2.871, 24.751], [0.721, 5.373, 19.423], [2.467, 2.827, 22.791], [4.185, 9.066, 21.197], [6.161, 2.67, 20.669], [7.716, 5.682, 24.803], [2.539, 6.288, 19.627], [0.5, 1.542, 20.535], [0.46, 6.908, 20.776], [2.837, 1.095, 19.458], [9.468, 8.084, 22.79], [5.968, 8.083, 22.786], [5.952, 8.136, 20.681], [9.469, 6.832, 24.375], [4.218, 5.68, 24.792], [4.164, 3.6, 21.01], [9.469, 2.835, 22.789], [7.652, 4.066, 21.238], [2.469, 6.826, 24.366], [2.468, 8.079, 22.782], [9.47, 1.578, 24.371], [5.97, 0.11, 22.979], [5.969, 1.576, 24.374], [2.295, 2.601, 20.701], [7.76, 1.354, 21.178], [7.72, 0.428, 24.797], [0.718, 9.493, 23.268], [2.469, 1.576, 24.375], [9.423, 8.19, 20.539], [5.531, 1.165, 19.59], [7.718, 8.123, 24.742], [2.386, 8.001, 20.689], [4.218, 8.121, 24.74], [7.72, 2.87, 24.744], [4.218, 4.238, 23.272], [5.969, 5.358, 22.981], [7.719, 4.245, 23.274], [2.605, 9.143, 19.102], [5.927, 9.26, 18.986], [5.189, 7.742, 15.695], [0.72, 8.122, 24.741], [4.22, 9.492, 23.268], [8.002, 0.631, 17.44], [7.502, 0.268, 19.302], [0.72, 5.681, 24.798], [7.745, 6.951, 20.298], [5.963, 2.831, 22.793], [7.819, 5.129, 17.46], [1.385, 3.156, 17.426], [3.916, 6.582, 16.126], [5.048, 0.413, 14.016], [9.392, 10.17, 16.137], [7.854, 2.444, 19.148], [5.35, 9.068, 12.362], [9.504, 4.289, 19.613], [7.019, 2.981, 16.971], [9.446, 9.83, 19.338], [0.618, 1.639, 17.825], [6.91, 7.883, 15.435], [7.542, 7.051, 14.085], [4.472, 5.901, 17.612], [9.785, 6.726, 18.554], [8.067, 7.834, 16.802], [0.677, 9.397, 17.351], [2.457, 7.502, 16.413], [2.357, 3.749, 18.98], [6.04, 0.419, 15.395], [3.496, 5.256, 15.082], [8.495, 3.768, 14.989], [9.064, 6.319, 16.963], [8.318, 5.388, 14.082]]}, "run_times": ["melt and quench of 2 cells with the learned potential PET-MAD, 64 runs (167 atoms): 2,115 to 6,260 s each on 4 vCPUs (AMD EPYC, Intel Xeon).", "r²SCAN relaxation in VASP, 127 runs (167 atoms): 898 to 16,058 s each on 16 vCPUs (AMD EPYC, Intel Xeon).", "HSE06 single point in VASP, 4 runs (167 atoms): 1,691 to 2,529 s each on 16 vCPUs (AMD EPYC).", "r²SCAN relaxation in VASP, with no result as it passed its time limit: 24,004 s on 16 vCPUs (AMD EPYC)."]}